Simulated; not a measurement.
{"series": "Permittivity and gap: perovskite KMO₃, as a (001) film at +2% biaxial strain", "what_changes": "M", "about": "These values are gathered from the members' own records, and the series may have further members that aren't given here. A pair of members is compared in the methods that have both. The methods disagree on it if two put it in opposite orders, each by more than any stated margin, and it's otherwise too close to tell if one is within that margin. Signs are counted likewise. A percentage is null where the mean size is within the margin. Agreement between methods doesn't show that they're right.", "quantities": [{"quantity": "1000 over the static permittivity normal to the film", "methods_and_checks": [{"for": ["Nb"], "about": "DFT in VASP at 0 K, in small ordered cells, from structures that the learned potential PET-MAD proposed. Each functional has its own relaxations. A ferroelectric cell's permittivity is that of one frozen domain. So a dopant or strain that makes it more polar can lower it here, and yet raise it at room temperature, by bringing the Curie point nearer. No such permittivity has a check against measurements. Of the checks against measurements that bear on such cells, r²SCAN+rVV10 passed 2 and missed 3, as the members' records say."}, {"for": ["Ta"], "about": "DFT in VASP at 0 K, in small ordered cells, from structures that the learned potential PET-MAD proposed. Each functional has its own relaxations. A ferroelectric cell's permittivity is that of one frozen domain. So a dopant or strain that makes it more polar can lower it here, and yet raise it at room temperature, by bringing the Curie point nearer. No such permittivity has a check against measurements. Of the checks against measurements that bear on such cells, r²SCAN+rVV10 passed 2 and missed 3, as the members' records say. "}]}, {"quantity": "1000 over the mean static permittivity", "methods_and_checks": [{"for": ["Nb"], "about": "DFT in VASP at 0 K, in small ordered cells, from structures that the learned potential PET-MAD proposed. Each functional has its own relaxations. A ferroelectric cell's permittivity is that of one frozen domain. So a dopant or strain that makes it more polar can lower it here, and yet raise it at room temperature, by bringing the Curie point nearer. No such permittivity has a check against measurements. Of the checks against measurements that bear on such cells, r²SCAN+rVV10 passed 2 and missed 3, as the members' records say."}, {"for": ["Ta"], "about": "DFT in VASP at 0 K, in small ordered cells, from structures that the learned potential PET-MAD proposed. Each functional has its own relaxations. A ferroelectric cell's permittivity is that of one frozen domain. So a dopant or strain that makes it more polar can lower it here, and yet raise it at room temperature, by bringing the Curie point nearer. No such permittivity has a check against measurements. Of the checks against measurements that bear on such cells, r²SCAN+rVV10 passed 2 and missed 3, as the members' records say. "}]}, {"quantity": "the permittivity between fields of ±1 MV/cm normal to the film", "methods_and_checks": ["DFT in VASP at 0 K, in small ordered cells, from structures that the learned potential PET-MAD proposed. Each functional has its own relaxations. Of the checks against measurements that bear on such cells, r²SCAN+rVV10 passed none and missed 1, as the members' records say."]}, {"quantity": "the gap, in eV", "methods_and_checks": ["DFT in VASP at 0 K, in small ordered cells, from structures that the learned potential PET-MAD proposed. Each functional has its own relaxations, but for the hybrids and any G₀W₀, which are on the r²SCAN+rVV10 structures. Of the checks against measurements that bear on such cells, HSE06 passed 1 and missed none, as the members' records say."], "agreement": {"margin": 0.02, "all methods": {"on_each_pair's_order": {"agree": 1, "disagree": 0}}, "PBEsol against r²SCAN+rVV10": {"on_each_pair's_order": {"agree": 1, "disagree": 0}, "mean_difference": -0.455, "mean_absolute_difference_as_percent_of_the_mean_size": 16.7}, "LDA against r²SCAN+rVV10": {"on_each_pair's_order": {"agree": 1, "disagree": 0}, "mean_difference": -0.57, "mean_absolute_difference_as_percent_of_the_mean_size": 21.0}, "HSE06 against r²SCAN+rVV10": {"on_each_pair's_order": {"agree": 1, "disagree": 0}, "mean_difference": 0.97, "mean_absolute_difference_as_percent_of_the_mean_size": 35.7}, "dielectric-dependent hybrid against r²SCAN+rVV10": {"on_each_pair's_order": {"agree": 1, "disagree": 0}, "mean_difference": 1.25, "mean_absolute_difference_as_percent_of_the_mean_size": 45.8}, "G₀W₀ against r²SCAN+rVV10": {"on_each_pair's_order": {"agree": 1, "disagree": 0}, "mean_difference": 1.32, "mean_absolute_difference_as_percent_of_the_mean_size": 48.5}}}]}